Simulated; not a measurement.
{"material": "amorphous Y₀.₇Sr₀.₃O₁.₃₅ on 4H-SiC", "family": "amorphous insulators on GaN and silicon carbide", "design": {"channel": "4H-SiC", "host": "Y", "guest": "Sr", "share": 0.3, "nitrogen": 0}, "what": "one cell of amorphous Y₀.₇Sr₀.₃O₁.₃₅", "formula": "Sr13Y30O58", "method": "Quenched from the melt with the learned potential PET-MAD, which also gave the vibrations, and relaxed with its cell in r²SCAN (our DFT code). The gap with vibrations is from one snapshot, so its difference from the gap at rest is noisy. A gap is at Γ. It passes over one filled level for every 20 anions, and up to as many empty ones that are spread over fewer than ten atoms. The optical permittivity is from r²SCAN in VASP.", "check_against_measurements": {"summary": "Barriers for holes were compared with 18 photoemission values from three groups, mostly of simple oxides on GaN. A change of insulator within one group's values was 0.63 eV off, against 1.03 eV for predicting no change, but among the metal oxides alone it was hardly better than predicting no change. Barriers for electrons failed the same check (1.6 eV off, no better than no change), and oxynitrides, the interface's own dipole and the other properties are unchecked.", "properties": {"barrier for holes": {"bar": "missed, with an error in a change of 0.63 eV, where 0.5 was allowed and predicting no change gives 1.03", "least_change_taken_as_resolved": "0.65 eV"}}, "failed": {"barrier for electrons": "an error in a change of 1.63 eV, against a bar of 0.50 and 1.60 for predicting no change"}}, "known_limit": "Against 12 measured cases on GaN and SiC, ten of this method's conduction edges were within about 0.8 eV, as often high as low. MgO's was about 3 eV too low, and that of an oxide of Al and Ti 1.5 eV too high. So a change in the barrier for electrons between insulators was no better than predicting none.", "caveats": ["By our own rule, a cell is partly crystallised if its cations' strongest Bragg peak is over half a perfect crystal's. Glassy ones have 0.15 to 0.4 of it, and some lie between.", "The hybrid's gaps of these glasses can miss those of real films by about 2 eV either way. Silica's is 9.9 eV against a measured 8.9 (Afanas'ev and Stesmans, 2000), and MgO's barriers on GaN are 2.3 eV for holes and 0.1 for electrons, against a measured 1.2 and 2.8 (Supardan and colleagues, 2019)."], "quench_ps": 13.8, "partly_crystallised": false, "density_g_cm3": 4.693, "optical_permittivity_zz": 3.547, "gap_ev": {"r2scan": 3.638, "hse06": 4.584, "dielectric_dependent_pbe0": 5.597, "dielectric_dependent_pbe0_with_vibrations": 5.605}, "cations": {"Sr": {"anions_around": 5.923, "median_bond_angstrom": 2.545}, "Y": {"anions_around": 5.667, "median_bond_angstrom": 2.259}}, "largest_force_left_ev_angstrom": 0.03, "structure_from_learned_potential": {"lattice_angstrom": [[11.907, 0.0, 0.0], [0.0, 11.907, 0.0], [0.0, 0.0, 11.907]], "sites_fractional": [["O", 0.2757, 0.5818, 0.6907], ["Sr", 0.0778, 0.192, 0.5679], ["Y", 0.4493, 0.6309, 0.6502], ["Sr", 0.6191, 0.2636, 0.2203], ["O", 0.5708, 0.8449, 0.2505], ["O", 0.9899, 0.5628, 0.1716], ["Y", 0.9779, 0.0061, 0.8361], ["Sr", 0.7058, 0.002, 0.7185], ["Sr", 0.9298, 0.7342, 0.7536], ["Y", 0.4868, 0.0147, 0.2474], ["O", 0.1407, 0.928, 0.8832], ["O", 0.8993, 0.2871, 0.5876], ["Y", 0.7254, 0.5146, 0.7299], ["Y", 0.361, 0.3126, 0.0479], ["O", 0.5109, 0.3903, 0.361], ["O", 0.5513, 0.6119, 0.2869], ["O", 0.2673, 0.2461, 0.4586], ["O", 0.0447, 0.6158, 0.6249], ["Y", 0.9666, 0.9076, 0.5051], ["O", 0.8213, 0.1157, 0.8608], ["Y", 0.3588, 0.784, 0.0985], ["Sr", 0.4552, 0.9373, 0.5922], ["O", 0.7337, 0.7005, 0.7354], ["O", 0.8482, 0.7763, 0.4495], ["O", 0.0893, 0.6888, 0.368], ["Y", 0.7145, 0.7341, 0.5586], ["O", 0.9063, 0.9311, 0.6812], ["Y", 0.5448, 0.2553, 0.7482], ["O", 0.951, 0.3205, 0.9418], ["Y", 0.6055, 0.7315, 0.8745], ["O", 0.6655, 0.9008, 0.9098], ["O", 0.0114, 0.4348, 0.3799], ["Y", 0.6197, 0.4322, 0.975], ["O", 0.0476, 0.1697, 0.7712], ["Y", 0.2829, 0.4015, 0.5573], ["O", 0.3593, 0.7552, 0.5396], ["O", 0.1345, 0.8618, 0.5531], ["Y", 0.7784, 0.2039, 0.473], ["O", 0.6991, 0.3523, 0.8183], ["Y", 0.6534, 0.6844, 0.1563], ["O", 0.5657, 0.6418, 0.5095], ["Y", 0.2485, 0.2315, 0.2771], ["Y", 0.9506, 0.4653, 0.5548], ["O", 0.9036, 0.4704, 0.755], ["Y", 0.1855, 0.6813, 0.5257], ["O", 0.9765, 0.8987, 0.3109], ["Sr", 0.7315, 0.9319, 0.3444], ["O", 0.6251, 0.112, 0.3577], ["O", 0.9521, 0.0486, 0.0624], ["Sr", 0.2005, 0.019, 0.0626], ["O", 0.2087, 0.2132, 0.0516], ["O", 0.7774, 0.5813, 0.279], ["Y", 0.0908, 0.7761, 0.988], ["O", 0.7122, 0.5965, 0.9788], ["O", 0.7959, 0.8056, 0.1693], ["O", 0.1759, 0.833, 0.1351], ["O", 0.1185, 0.3829, 0.6342], ["O", 0.3962, 0.9426, 0.3817], ["O", 0.4679, 0.7797, 0.7518], ["Sr", 0.9039, 0.519, 0.9845], ["O", 0.2722, 0.5275, 0.4278], ["O", 0.5012, 0.2706, 0.9373], ["O", 0.6399, 0.8958, 0.5373], ["O", 0.7473, 0.3685, 0.0906], ["O", 0.9162, 0.0808, 0.4418], ["Y", 0.4637, 0.7546, 0.3782], ["Y", 0.92, 0.7164, 0.2839], ["Y", 0.8766, 0.4155, 0.2497], ["Y", 0.7984, 0.9288, 0.0335], ["O", 0.3997, 0.9638, 0.0889], ["Sr", 0.2681, 0.8248, 0.768], ["Y", 0.1188, 0.5162, 0.7674], ["O", 0.3365, 0.6901, 0.2597], ["Sr", 0.3705, 0.5625, 0.9148], ["O", 0.5062, 0.075, 0.7496], ["Sr", 0.1936, 0.8758, 0.3307], ["O", 0.6948, 0.085, 0.0979], ["O", 0.4138, 0.1967, 0.2045], ["Sr", 0.4867, 0.2253, 0.4721], ["Y", 0.8691, 0.276, 0.771], ["O", 0.044, 0.6298, 0.8875], ["Y", 0.9795, 0.072, 0.2518], ["O", 0.5465, 0.5487, 0.8007], ["O", 0.2691, 0.7283, 0.9435], ["O", 0.9246, 0.8462, 0.9267], ["O", 0.4422, 0.3501, 0.6307], ["O", 0.7709, 0.5344, 0.5543], ["O", 0.2333, 0.4087, 0.8962], ["Y", 0.135, 0.5323, 0.2861], ["O", 0.1562, 0.0771, 0.2663], ["O", 0.468, 0.4576, 0.0866], ["O", 0.2559, 0.4042, 0.2054], ["Y", 0.8379, 0.2022, 0.0426], ["Y", 0.4057, 0.5046, 0.2644], ["Sr", 0.5349, 0.0516, 0.9567], ["O", 0.6654, 0.1962, 0.614], ["O", 0.7504, 0.3499, 0.368], ["Y", 0.1187, 0.27, 0.9101], ["O", 0.5083, 0.7028, 0.0294], ["O", 0.9104, 0.2376, 0.2108], ["Y", 0.6545, 0.507, 0.4018]]}, "structure_after_r2scan": {"lattice_angstrom": [[12.077, 0.211, -0.287], [0.211, 11.947, -0.122], [-0.287, -0.122, 11.622]], "sites_fractional": [["O", 0.2839, 0.5817, 0.6923], ["Sr", 0.074, 0.2009, 0.5506], ["Y", 0.4497, 0.6378, 0.6479], ["Sr", 0.6148, 0.2584, 0.2096], ["O", 0.5687, 0.8457, 0.2509], ["O", 0.9799, 0.5484, 0.1808], ["Y", 0.9725, 0.0055, 0.8321], ["Sr", 0.7021, 0.9987, 0.7171], ["Sr", 0.9187, 0.7264, 0.7602], ["Y", 0.4793, 0.0139, 0.25], ["O", 0.1334, 0.9264, 0.885], ["O", 0.9014, 0.2948, 0.58], ["Y", 0.7162, 0.5155, 0.725], ["Y", 0.3513, 0.3149, 0.0363], ["O", 0.509, 0.392, 0.3589], ["O", 0.5491, 0.6116, 0.2822], ["O", 0.2787, 0.2462, 0.4775], ["O", 0.0512, 0.6153, 0.6352], ["Y", 0.9706, 0.9057, 0.5094], ["O", 0.8176, 0.1134, 0.8561], ["Y", 0.3564, 0.7867, 0.0948], ["Sr", 0.4442, 0.9398, 0.5927], ["O", 0.7244, 0.7002, 0.735], ["O", 0.8488, 0.7821, 0.4492], ["O", 0.0904, 0.6796, 0.3666], ["Y", 0.7177, 0.7331, 0.5532], ["O", 0.8936, 0.9185, 0.6783], ["Y", 0.5552, 0.2584, 0.7576], ["O", 0.9609, 0.3043, 0.9306], ["Y", 0.6034, 0.7361, 0.8756], ["O", 0.6607, 0.9051, 0.9079], ["O", 0.0161, 0.4227, 0.3953], ["Y", 0.6207, 0.4383, 0.9811], ["O", 0.0328, 0.1552, 0.744], ["Y", 0.2859, 0.4022, 0.5813], ["O", 0.3546, 0.7533, 0.5294], ["O", 0.1375, 0.8559, 0.5678], ["Y", 0.7807, 0.2041, 0.4699], ["O", 0.7012, 0.36, 0.8273], ["Y", 0.6528, 0.6875, 0.159], ["O", 0.5681, 0.6377, 0.5137], ["Y", 0.2581, 0.2347, 0.2944], ["Y", 0.9492, 0.4701, 0.5703], ["O", 0.8914, 0.472, 0.7563], ["Y", 0.1864, 0.6744, 0.5292], ["O", 0.9868, 0.8935, 0.3138], ["Sr", 0.7293, 0.9335, 0.3425], ["O", 0.6244, 0.1148, 0.3602], ["O", 0.9525, 0.0453, 0.0633], ["Sr", 0.2003, 0.0336, 0.0613], ["O", 0.2447, 0.1902, 0.9602], ["O", 0.7753, 0.5847, 0.2862], ["Y", 0.0882, 0.7836, 0.9905], ["O", 0.712, 0.5989, 0.9867], ["O", 0.7923, 0.8087, 0.1708], ["O", 0.184, 0.8471, 0.1331], ["O", 0.1309, 0.3746, 0.6778], ["O", 0.3902, 0.9451, 0.3796], ["O", 0.46, 0.7883, 0.7543], ["Sr", 0.9038, 0.5057, 0.9812], ["O", 0.2669, 0.5158, 0.4372], ["O", 0.5094, 0.2742, 0.9429], ["O", 0.6201, 0.8834, 0.5238], ["O", 0.7525, 0.3678, 0.0937], ["O", 0.9171, 0.0786, 0.4432], ["Y", 0.4708, 0.7585, 0.3798], ["Y", 0.9183, 0.7126, 0.2853], ["Y", 0.8728, 0.4111, 0.2552], ["Y", 0.7978, 0.932, 0.0329], ["O", 0.3986, 0.9622, 0.0835], ["Sr", 0.2579, 0.8331, 0.7652], ["Y", 0.1379, 0.5365, 0.7899], ["O", 0.3391, 0.6947, 0.2586], ["Sr", 0.3826, 0.5661, 0.9158], ["O", 0.5113, 0.0834, 0.7388], ["Sr", 0.1978, 0.8656, 0.3345], ["O", 0.7032, 0.0899, 0.0956], ["O", 0.4067, 0.1903, 0.2052], ["Sr", 0.4961, 0.2341, 0.477], ["Y", 0.8575, 0.2689, 0.76], ["O", 0.0337, 0.6286, 0.9036], ["Y", 0.9837, 0.068, 0.2536], ["O", 0.548, 0.5562, 0.8012], ["O", 0.2572, 0.7191, 0.9361], ["O", 0.9209, 0.8501, 0.9245], ["O", 0.4539, 0.3595, 0.639], ["O", 0.7758, 0.54, 0.5505], ["O", 0.2393, 0.4208, 0.9089], ["Y", 0.1273, 0.5137, 0.294], ["O", 0.157, 0.0923, 0.268], ["O", 0.464, 0.4576, 0.0869], ["O", 0.2535, 0.3947, 0.2027], ["Y", 0.8448, 0.2028, 0.0381], ["Y", 0.4017, 0.5084, 0.2612], ["Sr", 0.5256, 0.0535, 0.9548], ["O", 0.6894, 0.2051, 0.6279], ["O", 0.7446, 0.3462, 0.3622], ["Y", 0.1242, 0.2757, 0.8559], ["O", 0.5056, 0.7049, 0.026], ["O", 0.9162, 0.2353, 0.2158], ["Y", 0.6528, 0.5057, 0.3979]]}, "run_times": ["r²SCAN and HSE06 on the channel's crystal in our DFT code (8 atoms): 8 s on 16 vCPUs (Intel Xeon).", "melt, quench and vibrations of the glass with PET-MAD, 6 runs (101 atoms): 2,363 to 3,747 s each on 4 vCPUs (AMD EPYC).", "r²SCAN relaxation of the glass in our DFT code, 6 runs (101 atoms): 216 to 734 s each on 16 vCPUs (Intel Xeon).", "levels of the glass in our DFT code, once with HSE06 and twice with dielectric-dependent PBE0, 6 runs (101 atoms): 351 to 539 s each on 16 vCPUs (Intel Xeon).", "melt and quench of the insulator on the channel with PET-MAD, 10 runs (274 atoms): 1,150 to 2,114 s each on 16 vCPUs (AMD EPYC, Intel Xeon).", "r²SCAN relaxation of the stack in our DFT code, 10 runs (370 atoms): 335 to 698 s each on 16 vCPUs (Intel Xeon)."]}